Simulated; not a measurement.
{"formula": "RuPd4Zn5", "space_group": "Pmmm", "property": "orbital make-up of the electronic states", "method": {"name": "r²SCAN, with Löwdin's projections of the states", "program": "our DFT code", "known_error": "In our tests on 61 crystals, our DFT code and VASP agreed within 0.05 eV on a centre and 1 point on a share nine times in ten, but another choice of orbitals often changes a share by 10 to 60% of itself, and typically moves a centre by 0.1 eV, or by 0.3 for an early metal's d and 0.7 for a metal's p."}, "notes": ["Our DFT code projects the states on free atoms' orbitals, made orthogonal by Löwdin's method, and our own script averages over energy, so counts and shares are approximate.", "A shell's centre is the mean energy of the middle 80% of its filled states, over all its element's atoms, and its marks are the means around their 10% and 90% points. Its count includes its share of the bonds, so a formally empty shell has one too.", "In our tests against measurement (in arXiv:1505.05245 and arXiv:2007.11150), r²SCAN put the d states of Zn and Cd 1.6 to 3.2 eV too high.", "Energies are from the Fermi level, and states are counted down to −12 eV, or −17 for Zn 3d. A shell may have gaps between its marks, so its centre is a mean and needn't be a level. Weight in a distant band can pull a mark far out, and the centre too.", "Densities of states are of both spins, and are converged to about 5%, except beside narrow peaks and in dips. Those at the Fermi level are averaged over about 0.1 eV, so beside a steep edge they take in its tail.", "The remaining notes are on the crystal's structure and ground state.", "r²SCAN can give a metal moments that are too large, or that the real one lacks, and can choose the wrong order."], "caution": "Some of these results are doubtful; see the notes after them.", "values": {"filled_shells": {"Ru 4d": {"electrons_per_atom": 7.8, "centre_eV": -1.96, "lower_mark_eV": -5.0, "upper_mark_eV": -0.5}, "Pd 4d": {"electrons_per_atom": 9.6, "centre_eV": -3.33, "lower_mark_eV": -5.6, "upper_mark_eV": -1.9}, "Zn 3d": {"electrons_per_atom": 10.0, "centre_eV": -7.35, "lower_mark_eV": -7.8, "upper_mark_eV": -6.4}}, "states_at_the_fermi_level_per_eV_per_atom": 0.29, "mean_states_per_eV_per_atom_in_ranges_from_the_fermi_level": {"−1.5 to 0 eV": 0.47, "−0.3 to 0 eV": 0.34, "0 to 0.3 eV": 0.3, "0 to 1.5 eV": 0.33}, "shares_at_the_fermi_level_percent": {"Ru 4d": 39, "Pd 4d": 16, "Zn 3d": 2, "the rest": 43}, "states_at_the_fermi_level_per_eV_per_atom_of_its_element": {"Ru 4d": 1.13, "Pd 4d": 0.12, "Zn 3d": 0.011}}, "structure": {"cell": {"a": 2.907, "b": 6.421, "c": 14.806}, "sites": [["Ru", "2m", 0, 0.2477, 0], ["Pd", "4u", 0, 0.2498, 0.4002], ["Pd", "4u", 0, 0.251, 0.2011], ["Zn", "1d", 0.5, 0, 0.5], ["Zn", "1h", 0.5, 0.5, 0.5], ["Zn", "2s", 0.5, 0, 0.0991], ["Zn", "2s", 0.5, 0, 0.299], ["Zn", "2t", 0.5, 0.5, 0.0975], ["Zn", "2t", 0.5, 0.5, 0.2995]], "relaxed_in": "r²SCAN", "starting_structure": "a calculated one from the Alexandria database"}, "ground_state": {"method": "r²SCAN", "program": "our DFT code", "energy_above_hull_meV_per_atom": 41, "magnetic_order": "antiferromagnetic"}, "notes_on_the_results": {"notes": ["Within 1.5 eV of the Fermi level the density of states, per eV and atom and averaged over about 0.1 eV, is highest (0.58) at the lower end of that range. Within 1.5 eV of the Fermi level it is lowest (0.26) at +1.40 eV.", "The rest of the states lies in shells that aren't named, such as most elements' outer s, or in no orbital, as between the atoms. At the Fermi level it is so large that the named shells are a poor description. Most metals' empty p shells aren't projected on, so their neighbours' counts and shares take in part of that weight.", "The remaining notes are on the crystal's structure and ground state.", "The crystal's relaxation began in space group P4/mmm with 10 atoms in the primitive cell, and didn't keep that symmetry.", "Against the structure on which the magnetic orders were first compared, the lowest one's relaxation strains the crystal by up to 5.5%.", "The ground state leaves out spin–orbit coupling, which is strong on Ru, and can change or remove the moments, and with them the order and any gap."]}, "run_times": {"this_property": ["Our DFT code, r²SCAN single point with density of states (40 atoms, 108 k-points, 575-point k-mesh for the density of states, spin-polarised): 4.5 min on 16 vCPUs (AMD EPYC)."]}}